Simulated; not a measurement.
{"formula": "InAsS3", "space_group": "Cmc2_1", "property": "point defect", "of": {"defect": "Ni on As's site"}, "method": {"name": "r²SCAN+rVV10 supercell at one k-point, searched from several starting structures in PBEsol, corrected for its size, and set against HSE06's band edges", "program": "VASP 6.6.1, with our DFT code for the band edges and the permittivity, and pydefect 0.10.1 for the correction", "known_error": "Twenty-nine levels of Ti to Cu, nearly all in tetrahedral semiconductors, were 0.2 eV from measured ones on average, but both in gaps of over 3.5 eV were 0.8 too high; formation energies were 0.5 eV off for Schottky and Frenkel pairs, nearly all in halides, and a like calculation of neutral oxygen vacancies was 0.8 eV off."}, "notes": ["Charges from +1 to −3 were calculated, in a supercell of 50 atoms whose images lie 9.7 Å apart. There, at one mean-value k-point, away from Γ, VASP relaxed 26 defect structures with PBEsol, and then, with r²SCAN+rVV10, the best at each charge that the defect held. A relaxation stops, often at its first step in the second functional, once it is predicted to gain under 4 meV more in the first or 8 meV in the second, and that gain is counted. One that runs out of steps may have up to 50 meV left. The size correction (after Kumagai and Oba) uses a static permittivity of 8 to 96 by axis.", "Where Ni has a partly filled d or f shell, its levels are less sure, since r²SCAN misplaces such a shell.", "The remaining notes are on the crystal's structure and ground state.", "The gap in r²SCAN+rVV10 is typically 20 to 30% too narrow, by our tests."], "caution": "Some of these results are doubtful; see the notes after them.", "values": {"host_band_gap_eV": 1.5, "stable_charges": [1, 0, -1, -3], "transition_levels": [{"charges": "+1/0", "above_valence_band_eV": 0.0, "below_conduction_band_eV": 1.5}, {"charges": "0/-1", "above_valence_band_eV": 0.26, "below_conduction_band_eV": 1.24}, {"charges": "-1/-3", "above_valence_band_eV": 1.07, "below_conduction_band_eV": 0.43}], "formation_energy_with_fermi_level_at_valence_band_top_eV": {"+1": 0.82, "0": 0.82, "-1": 1.08, "-2": 2.49, "-3": 3.21}, "formation_energy_with_fermi_level_in_mid_gap_eV": 0.33, "growth_for_these_energies": {"favours_the_defect": "most", "chemical_potentials_from_elements_at_0_K_eV": {"Ni": -0.96, "As": -0.12}, "in_equilibrium_with": ["the phases into which the crystal would decompose, in its place", "solid As₂S₃ from the Materials Project", "solid As₄S₄ from the Materials Project", "solid NiS₂ from the Materials Project"]}, "unpaired_electrons": {"+1": 0, "0": 1, "-1": 2, "-3": 2}}, "structure": {"cell": {"a": 3.692, "b": 18.704, "c": 6.313}, "sites": [["In", "4a", 0, 0.164, 0], ["As", "4a", 0, 0.3546, 0.001], ["S", "4a", 0, 0.0803, 0.3419], ["S", "4a", 0, 0.2505, 0.6501], ["S", "4a", 0, 0.4137, 0.3225]], "relaxed_in": "r²SCAN+rVV10", "starting_structure": "a calculated one from the Alexandria database"}, "ground_state": {"method": "r²SCAN+rVV10", "program": "our DFT code", "energy_above_hull_meV_per_atom": 40, "magnetic_order": "none"}, "notes_on_the_results": {"notes": ["Aligned by the mean electrostatic potential, HSE06's valence-band top lies 0.21 eV below r²SCAN+rVV10's, and its conduction-band bottom 0.17 eV above r²SCAN+rVV10's, whose gap is 1.12 eV with the supercell's settings. Unless it is said below, a deep level stays put while those edges move, so its depth changes by that edge's shift.", "The level (−1/−3) takes more than one electron at once (negative U), and there the charge −2 lies 0.35 eV higher.", "At a charge of −1, with two unpaired electrons and 78% of the atoms' spin on one Ni, it has 6 S at 2.35 to 2.85 Å, where As had 4 S at 2.31 to 2.86 Å, and lies 0.3 Å off the site. At a charge of 0, with one unpaired electron and 75% of the atoms' spin on one Ni, it has 5 S at 2.29 to 2.46 Å, where As had 3 S at 2.31 to 2.43 Å, and lies 0.4 Å off the site. At a charge of +1, it has 6 S at 2.30 to 2.44 Å, where As had 3 S at 2.31 to 2.43 Å, and lies 0.4 Å off the site. At a charge of −3, with two unpaired electrons and 78% of the atoms' spin on one Ni, it has 4 S at 2.29 to 2.45 Å, where As had 3 S at 2.31 to 2.43 Å.", "These energies put the crystal 40 meV per atom above its competing phases of other formulas, so it is taken as level with them, which narrows the chemical potentials' range or fixes them.", "At a charge of −2 the defect can capture an electron from the conduction-band bottom, which frees 0.78 eV. Its luminescence isn't settled, since with the atoms held the charge of −3 didn't stay on the defect, so these numbers are only for information. The atoms then move, by 11.2 amu^½ Å in mass-weighted distance, and give 1.25 eV to phonons, which is more than that, so it gives off no light. Of that relaxation, 0.33 eV is the correction for the cell's size, mostly for the ions' polarisation beyond it. The motion and its forces are only those within the cell. By the forces that set off that motion, the phonons' mean energy is 9 meV, and so the Huang–Rhys factor is 144. The two states' parabolas cross 0.04 eV up, which is the classical barrier to capture without light. Any error in HSE06's gap passes into these energies. This capture is at the level (−2/−3), 0.72 eV above the valence-band top and 0.78 eV below the conduction-band bottom. That isn't among the levels above, since the state at a charge of −2 misses being stable by 0.35 eV where it comes nearest. In that state, with one unpaired electron and 84% of the atoms' spin on one Ni, it has 4 S at 2.28 to 2.42 Å, where As had 3 S at 2.31 to 2.43 Å, and lies 0.4 Å off the site.", "With the Fermi level less than 0.43 eV below the conduction-band bottom its energy is below zero, so it would form until it had pushed the Fermi level back.", "The level (+1/0) lies inside r²SCAN's own valence band, and would leave the gap if it moved with that edge to HSE06's. The level (+1/0) lies so near the valence-band top that the charge +1 may not be stable. Only the nearest neighbours are listed, so longer bonds may be left out."]}, "run_times": {"this_property": ["Our DFT code, r²SCAN single point, 2 runs (10 atoms): 10 s (40 k-points) and 15 s (200 k-points) on 4 vCPUs (AMD EPYC).", "Our DFT code, r²SCAN single point with band energies, 3 runs (10 atoms, 40 k-points): from 10 s (bands at 8 k-points) to 21 s (bands at 63 k-points) on 4 vCPUs (AMD EPYC), summing to 45 s.", "Our DFT code, HSE06 single point with band energies (10 atoms, 100 k-points, bands at 2 k-points): 2.2 min on 16 vCPUs (Intel Xeon).", "Our DFT code, r²SCAN single point with band energies (10 atoms, 135 k-points, bands at 4 k-points): 17 s on 4 vCPUs (Intel Xeon).", "Our DFT code, r²SCAN DFPT Γ-point phonons, permittivity and Born charges with their ground state (10 atoms, 60 k-points, 240-point k-mesh for the density and further k-points of its own for the field's response): 67 s on 16 vCPUs (Intel Xeon).", "pydefect, finite-size charge corrections, 28 runs: 2 to 4 s each on 4 vCPUs (Intel Xeon), summing to 80 s.", "Its runs, timed or not, include those on the perfect crystal, and any on an element, but not those behind its hull of competing phases."]}}